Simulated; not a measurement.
{"formula": "Ti1.5V0.5GeC", "space_group": "P6_3/mmc", "property": "random alloy", "of": {"alloy": "(Ti1-xVx)2GeC", "x": 0.25}, "method": {"name": "r²SCAN on a special quasirandom cell of 64 atoms, at 0 K and without the entropy of mixing", "program": "The DFT code, and icet 4.0 for the arrangement", "known_error": "We have no test on such alloys, and in our tests on eight alloys of two metals, the mixing energy missed the measured or fitted one by 17 meV per atom on average, and by 48 in Cu–Au."}, "notes": ["Neither end member was found to have moments, and the cell was calculated without spin.", "The distances are means over each shared site's 3 nearest atoms.", "The formation energy is relative to ω-Ti (lower in r²SCAN than its usual form), bcc V, diamond Ge and graphite."], "structure": {"cell": {"a": 3.048, "c": 12.768}, "sites": [[{"Ti": 0.75, "V": 0.25}, "4f", "1/3", "2/3", 0.5896], ["Ge", "2c", "1/3", "2/3", 0.25], ["C", "2a", 0, 0, 0]], "relaxed_in": "r²SCAN", "starting_structure": "one between the relaxed Ti2GeC and V2GeC, both begun in the structure of Ti2GeC, which is a calculated one from the Materials Project"}, "values": {"mixing_energy_meV_per_atom": 7.1, "interaction_parameter_eV_per_shared_site": 0.076, "formation_energy_eV_per_atom": -0.793, "density_g_per_cm3": 5.88, "volume_Å3_per_atom": 12.84, "volume_above_vegards_law_percent": -0.4, "mean_nearest_neighbour_distances_Å": {"Ti–C": 2.12, "V–C": 2.05}}, "ground_state": {"method": "r²SCAN", "program": "dft", "energy_above_hull_meV_per_atom": 14}, "notes_on_the_results": {"notes": ["Among measured and predicted phases the hull is of Ti5Ge2C3 (R-3m), Ti3GeC2 (P6_3/mmc), V10Ge6C (P-31m) and Ge, and lies 7 meV per atom below the end members in this structure, from which the mixing energy is taken.", "The mixing energy takes the end members on the cell's own k-points, and would be 6.5 meV per atom with them on their usual meshes. In our tests on small cells of metals, the k-points left errors of up to 4 meV per atom in the mixing energy.", "The structure is the supercell's average, in Ti2GeC's symmetry, and the atoms lie up to 0.12 Å from its sites. A learned potential took the relaxation's first steps, and DFT finished it.", "Another structure of this formula, one from OQMD in space group P3m1, lies 2 meV per atom below the crystal, which counts as a tie, and has nearly the same volume."]}, "run_times": {"this_property": ["r²SCAN single point, 5 runs (8 atoms): from 4 s (128 k-points, spin-polarised) to 8 s (432 k-points, spin-polarised, light settings) on 4 vCPUs, summing to 32 s.", "r²SCAN relaxation, 2 runs (8 atoms): 7 s (432 k-points, 5 steps) and 10 s (1,024 k-points, 4 steps) on 4 vCPUs.", "r²SCAN single point with band energies (8 atoms, 507 k-points, bands at 164 k-points): 9 s on 4 vCPUs (AMD EPYC).", "The learned potential PET-OMat, first guess at the structure, which DFT may not use (8 atoms): 7 s on 4 vCPUs (Intel Xeon).", "r²SCAN single point, 9 runs (8 atoms): from 7 s (432 k-points, light settings) to 14 s (432 k-points, spin-polarised, light settings) on 4 vCPUs (AMD EPYC), summing to 97 s.", "r²SCAN single point, 5 runs: from 5 s (16 atoms, 216 k-points, spin-polarised, light settings) to 3.0 min (64 atoms, 120 k-points) on 16 vCPUs (AMD EPYC), summing to 3.9 min.", "r²SCAN relaxation (8 atoms, 441 k-points, 5 steps): 12 s on 4 vCPUs (AMD EPYC).", "r²SCAN relaxation (64 atoms, 60 k-points, 5 steps): 3.2 min on 16 vCPUs (AMD EPYC).", "r²SCAN single point with band energies (8 atoms, 676 k-points, bands at 216 k-points): 15 s on 4 vCPUs (AMD EPYC).", "The learned potential PET-MAD, relaxations of the shaken end members, with the choice of their supercell (64 atoms): 31 s on 4 vCPUs (AMD EPYC).", "icet and the learned potential PET-MAD, search for a special quasirandom structure, and its relaxation to start DFT from (64 atoms): 38 s on 4 vCPUs (AMD EPYC).", "Together these used 2.2 vCPU-hours.", "Its runs, timed or not, include those on its pure end members."]}}